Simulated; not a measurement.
{"formula": "Ca4PdN2", "space_group": "Cmcm", "property": "point defect", "of": {"defect": "interstitial H"}, "method": {"name": "r²SCAN supercell at one k-point, searched from several starting structures in PBEsol, corrected for its size, and set against HSE06's band edges", "program": "VASP 6.6.1, with our DFT code for the band edges and the permittivity, and pydefect 0.10.1 for the correction", "known_error": "Hydrogen's levels were 0.07 eV from measured ones on average in eight semiconductors; formation energies were 0.5 eV off for Schottky and Frenkel pairs, nearly all in halides, and a like calculation of neutral oxygen vacancies was 0.8 eV off."}, "notes": ["Charges from +1 to −1 were calculated, in a supercell of 70 atoms whose images lie 11.0 Å apart. There, at one mean-value k-point, away from Γ, VASP relaxed twelve defect structures with PBEsol, and then, with r²SCAN, the best at each charge that the defect held. A relaxation stops, often at its first step in the second functional, once it is predicted to gain under 4 meV more in the first or 8 meV in the second, and that gain is counted. One that runs out of steps may have up to 50 meV left. The size correction (after Kumagai and Oba) uses a static permittivity of 20 to 34 by axis.", "Only its likeliest places were calculated, so a lower one may have been missed. Only the nearest neighbours are listed, so longer bonds may be left out."], "caution": "Some of these results are doubtful; see the notes after them.", "values": {"host_band_gap_eV": 0.76, "stable_charges": [1, 0], "further_charges_may_be_stable": true, "transition_levels": [{"charges": "+1/0", "above_valence_band_eV": null, "below_conduction_band_eV": null}], "formation_energy_with_fermi_level_at_valence_band_top_eV": {"+1": -0.23, "0": null, "-1": 1.58}, "formation_energy_with_fermi_level_in_mid_gap_eV": 0.15, "growth_for_these_energies": {"favours_the_defect": "most", "chemical_potentials_from_elements_at_0_K_eV": {"H": -1.09}, "in_equilibrium_with": ["the phases into which the crystal would decompose, in its place", "solid Ca₂N from the Materials Project", "solid Ca₂NH from the Materials Project"]}}, "structure": {"cell": {"a": 3.675, "b": 12.082, "c": 12.311}, "sites": [["Ca", "4a", 0, 0, 0], ["Ca", "4c", 0, 0.4398, 0.25], ["Ca", "8f", 0, 0.2617, 0.5999], ["Pd", "4c", 0, 0.1223, 0.25], ["N", "8f", 0, 0.3637, 0.0697]], "relaxed_in": "r²SCAN", "starting_structure": "a calculated one from the Alexandria database"}, "ground_state": {"method": "r²SCAN", "program": "our DFT code", "energy_above_hull_meV_per_atom": 66, "magnetic_order": "none"}, "notes_on_the_results": {"notes": ["Aligned by the mean electrostatic potential, HSE06's valence-band top lies 0.01 eV below r²SCAN's, and its conduction-band bottom 0.02 eV above r²SCAN's, whose gap is 0.73 eV with the supercell's settings. Unless it is said below, a deep level stays put while those edges move, so its depth changes by that edge's shift.", "The level (+1/0) isn't settled: at a charge of 0, the search for a trapped electron found only one that is spread over many atoms, whose depth this method can't give. It isn't known whether the defect can turn negative.", "At a charge of +1, it has 1 N at 1.03 Å.", "At a charge of −1 it or the atoms near it can rearrange, but the best such structure that was found misses being stable by 0.30 eV where it comes nearest: it has 2 Pd at 1.87 Å and 2 Ca at 2.28 Å.", "These energies put the crystal 66 meV per atom above its competing phases of other formulas, so it is taken as level with them, which narrows the chemical potentials' range or fixes them. From H₂ gas at 1000 K and 1 bar, whatever else that would form, H⁺ costs −0.62 eV with the Fermi level at the valence-band top.", "These further numbers aren't settled. A state at a charge of 0 isn't counted, since a carrier might trap itself more deeply. If it is counted, then by r²SCAN's own states, at +1, 0 and −1, (+1/0) lies 0.37 eV inside the conduction band.", "These numbers aren't settled, and are only for information. With the Fermi level at the valence-band top, the formation energy came out at 0.51 eV or less at a charge of 0. A bound isn't a run's energy, but that of the next charge with a weakly bound carrier added.", "H₂ and N₂ are taken as no richer than at 1000 K and 1 bar, and all else is at 0 K. With the Fermi level less than 0.23 eV above the valence-band top its energy is below zero, so it would form until it had pushed the Fermi level back. No growth is in equilibrium with so unstable a crystal. Its own atoms' chemical potentials are on average 0.07 eV higher than those that are used, and one element's may be many times that, which would shift the formation energies, but not the levels.", "The remaining notes are on the crystal's structure and ground state.", "At its size, the gap in r²SCAN is typically 20 to 40% too narrow, by our tests, and can be under half the real one."]}, "run_times": {"this_property": ["Our DFT code, r²SCAN single point (14 atoms, 40 k-points): 12 s on 4 vCPUs (Intel Xeon).", "Our DFT code, HSE06 single point with band energies (14 atoms, 96 k-points, bands at 3 k-points): 3.8 min on 16 vCPUs (AMD EPYC).", "Our DFT code, HSE06 single point (14 atoms, 96 k-points): 2.5 min on 16 vCPUs (Intel Xeon).", "Our DFT code, r²SCAN single point with band energies (14 atoms, 96 k-points, bands at 4 k-points): 19 s on 4 vCPUs (Intel Xeon).", "Our DFT code, r²SCAN DFPT Γ-point phonons, permittivity and Born charges with their ground state (14 atoms, 80 k-points, 270-point k-mesh for the density and further k-points of its own for the field's response): 3.0 min on 16 vCPUs (Intel Xeon).", "pydefect, finite-size charge corrections, 12 runs: 2 to 3 s each on 4 vCPUs (AMD EPYC), summing to 28 s.", "Its runs, timed or not, include those on the perfect crystal, and any on an element, but not those behind its hull of competing phases."]}}